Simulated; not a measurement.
{"series": "A free film of a compound in the phase rutile (P4₂/mnm) with (100) faces, 6 layers of cations thick, at +2% biaxial strain, bare", "what_changes": "the compound", "about": "These values are gathered from the members' own records, and the series may have further members that aren't given here. A pair of members is compared in the methods that have both. The methods disagree on it if two put it in opposite orders, each by more than any stated margin, and it's otherwise too close to tell if one is within that margin. Signs are counted likewise. A percentage is null where the mean size is within the margin. Agreement between methods doesn't show that they're right.", "quantities": [{"quantity": "the mean surface energy of its two faces, in J/m²", "methods_and_checks": ["Single points, in VASP unless another code is named, on r²SCAN+rVV10 structures that the learned potential PET-MAD searched, at 0 K with static nuclei. One-shot HSE06 is HSE06's energy and levels on r²SCAN+rVV10's orbitals, without self-consistency. r²SCAN+rVV10's bare surface energies, as means over Wulff shapes, against 17 measured on oxides, nearly all by calorimetry on powders: 28% off on average (our mark is 25%), and 7 are too large in size; the changes between them are 79% off (mark 50%), and 37 of 49 go the right way. This missed our marks. The measurements disagree too: monoclinic ZrO2 has 3.45 J/m² by its heat of solution (Radha et al., 2009), and 1.93 by that of adsorbing water (Drazin and Castro, 2015). r²SCAN+rVV10's shifts of the outer atoms, against 18 from diffraction on TiO2, Al2O3, MgO and ZnO: 64% off on average (our mark is 40%), and 12 are too large in size; 16 of 18 have the right sign. This missed our marks. A search with twice the effort, from another seed, found a lower form, by over 0.02 J/m², in 0 of 40 bare films that keep their phase. The largest gain was 0.00 J/m², or 0% of their mean surface energy. The records give the forms so found, but a film with no such start may have missed as much."], "members": [{"member": "TiO2", "r²SCAN+rVV10": 1.108, "r²SCAN": 0.864, "PBEsol": 0.757, "LDA": 1.011, "one-shot HSE06": 0.687, "HSE06": 0.701}, {"member": "SnO2", "r²SCAN+rVV10": 1.692, "r²SCAN": 1.465, "PBEsol": 1.287, "LDA": 1.545, "one-shot HSE06": 1.351}], "agreement": {"margin": 0.02, "all methods": {"on_each_member's_sign": {"agree": 2, "disagree": 0}, "on_each_pair's_order": {"agree": 1, "disagree": 0}}, "r²SCAN against r²SCAN+rVV10": {"on_each_member's_sign": {"agree": 2, "disagree": 0}, "on_each_pair's_order": {"agree": 1, "disagree": 0}, "mean_difference": -0.235, "mean_absolute_difference_as_percent_of_the_mean_size": 16.8, "mean_absolute_difference_in_changes_between_members_as_percent_of_their_mean_size": 2.9}, "PBEsol against r²SCAN+rVV10": {"on_each_member's_sign": {"agree": 2, "disagree": 0}, "on_each_pair's_order": {"agree": 1, "disagree": 0}, "mean_difference": -0.378, "mean_absolute_difference_as_percent_of_the_mean_size": 27.0, "mean_absolute_difference_in_changes_between_members_as_percent_of_their_mean_size": 9.2}, "LDA against r²SCAN+rVV10": {"on_each_member's_sign": {"agree": 2, "disagree": 0}, "on_each_pair's_order": {"agree": 1, "disagree": 0}, "mean_difference": -0.122, "mean_absolute_difference_as_percent_of_the_mean_size": 8.7, "mean_absolute_difference_in_changes_between_members_as_percent_of_their_mean_size": 8.6}, "one-shot HSE06 against r²SCAN+rVV10": {"on_each_member's_sign": {"agree": 2, "disagree": 0}, "on_each_pair's_order": {"agree": 1, "disagree": 0}, "mean_difference": -0.381, "mean_absolute_difference_as_percent_of_the_mean_size": 27.2, "mean_absolute_difference_in_changes_between_members_as_percent_of_their_mean_size": 13.7}}}, {"quantity": "the film's energy over the compound's usual crystal, in meV per cation", "methods_and_checks": ["Single points, in VASP unless another code is named, on r²SCAN+rVV10 structures that the learned potential PET-MAD searched, at 0 K with static nuclei. One-shot HSE06 is HSE06's energy and levels on r²SCAN+rVV10's orbitals, without self-consistency. r²SCAN+rVV10's bare surface energies, as means over Wulff shapes, against 17 measured on oxides, nearly all by calorimetry on powders: 28% off on average (our mark is 25%), and 7 are too large in size; the changes between them are 79% off (mark 50%), and 37 of 49 go the right way. This missed our marks. The measurements disagree too: monoclinic ZrO2 has 3.45 J/m² by its heat of solution (Radha et al., 2009), and 1.93 by that of adsorbing water (Drazin and Castro, 2015). r²SCAN+rVV10's shifts of the outer atoms, against 18 from diffraction on TiO2, Al2O3, MgO and ZnO: 64% off on average (our mark is 40%), and 12 are too large in size; 16 of 18 have the right sign. This missed our marks. A search with twice the effort, from another seed, found a lower form, by over 0.02 J/m², in 0 of 40 bare films that keep their phase. The largest gain was 0.00 J/m², or 0% of their mean surface energy. The records give the forms so found, but a film with no such start may have missed as much."], "members": [{"member": "TiO2", "r²SCAN+rVV10": 351.4, "r²SCAN": 276.6, "PBEsol": 252.5, "LDA": 347.0, "one-shot HSE06": 236.2, "HSE06": 239.6}, {"member": "SnO2", "r²SCAN+rVV10": 581.7, "r²SCAN": 504.1, "PBEsol": 437.7, "LDA": 540.4, "one-shot HSE06": 480.7}], "agreement": {"margin": 3.0, "all methods": {"on_each_member's_sign": {"agree": 2, "disagree": 0}, "on_each_pair's_order": {"agree": 1, "disagree": 0}}, "r²SCAN against r²SCAN+rVV10": {"on_each_member's_sign": {"agree": 2, "disagree": 0}, "on_each_pair's_order": {"agree": 1, "disagree": 0}, "mean_difference": -76.2, "mean_absolute_difference_as_percent_of_the_mean_size": 16.3, "mean_absolute_difference_in_changes_between_members_as_percent_of_their_mean_size": 1.2}, "PBEsol against r²SCAN+rVV10": {"on_each_member's_sign": {"agree": 2, "disagree": 0}, "on_each_pair's_order": {"agree": 1, "disagree": 0}, "mean_difference": -121.0, "mean_absolute_difference_as_percent_of_the_mean_size": 26.0, "mean_absolute_difference_in_changes_between_members_as_percent_of_their_mean_size": 19.6}, "LDA against r²SCAN+rVV10": {"on_each_member's_sign": {"agree": 2, "disagree": 0}, "on_each_pair's_order": {"agree": 1, "disagree": 0}, "mean_difference": -22.9, "mean_absolute_difference_as_percent_of_the_mean_size": 4.9, "mean_absolute_difference_in_changes_between_members_as_percent_of_their_mean_size": 16.0}, "one-shot HSE06 against r²SCAN+rVV10": {"on_each_member's_sign": {"agree": 2, "disagree": 0}, "on_each_pair's_order": {"agree": 1, "disagree": 0}, "mean_difference": -108.0, "mean_absolute_difference_as_percent_of_the_mean_size": 23.2, "mean_absolute_difference_in_changes_between_members_as_percent_of_their_mean_size": 6.2}}}, {"quantity": "the film's gap, in eV", "methods_and_checks": ["Single points, in VASP unless another code is named, on r²SCAN+rVV10 structures that the learned potential PET-MAD searched, at 0 K with static nuclei. One-shot HSE06 is HSE06's energy and levels on r²SCAN+rVV10's orbitals, without self-consistency. The crystals' ionisation energies in HSE06, one-shot or self-consistent, against 9 from photoemission on oxides and GaN: 7% off on average (our mark is 10%), and 3 are too large in size; the changes between them are 71% off (mark 50%), and 24 of 27 go the right way. This missed our marks. A search with twice the effort, from another seed, found a lower form, by over 0.02 J/m², in 0 of 40 bare films that keep their phase. The largest gain was 0.00 J/m², or 0% of their mean surface energy. The records give the forms so found, but a film with no such start may have missed as much. One-shot gaps are wider than self-consistent ones by 10% in TiO2, 32% in CeO2, and within 5% of them in our other compounds that had both."], "members": [{"member": "TiO2", "r²SCAN+rVV10": 2.58, "one-shot HSE06": 4.19, "HSE06": 3.77}, {"member": "SnO2", "r²SCAN+rVV10": 1.85, "one-shot HSE06": 2.79}], "agreement": {"margin": 0.05, "all methods": {"on_each_member's_sign": {"agree": 2, "disagree": 0}, "on_each_pair's_order": {"agree": 1, "disagree": 0}}, "one-shot HSE06 against r²SCAN+rVV10": {"on_each_member's_sign": {"agree": 2, "disagree": 0}, "on_each_pair's_order": {"agree": 1, "disagree": 0}, "mean_difference": 1.28, "mean_absolute_difference_as_percent_of_the_mean_size": 57.6, "mean_absolute_difference_in_changes_between_members_as_percent_of_their_mean_size": 91.8}}}, {"quantity": "the crystal's ionisation energy through the film's faces, as their mean, in eV", "methods_and_checks": ["Single points, in VASP unless another code is named, on r²SCAN+rVV10 structures that the learned potential PET-MAD searched, at 0 K with static nuclei. One-shot HSE06 is HSE06's energy and levels on r²SCAN+rVV10's orbitals, without self-consistency. The crystals' ionisation energies in HSE06, one-shot or self-consistent, against 9 from photoemission on oxides and GaN: 7% off on average (our mark is 10%), and 3 are too large in size; the changes between them are 71% off (mark 50%), and 24 of 27 go the right way. This missed our marks. A search with twice the effort, from another seed, found a lower form, by over 0.02 J/m², in 0 of 40 bare films that keep their phase. The largest gain was 0.00 J/m², or 0% of their mean surface energy. The records give the forms so found, but a film with no such start may have missed as much. One-shot gaps are wider than self-consistent ones by 10% in TiO2, 32% in CeO2, and within 5% of them in our other compounds that had both."], "members": [{"member": "TiO2", "r²SCAN+rVV10": 7.62, "one-shot HSE06": 8.3, "HSE06": 8.36}, {"member": "SnO2", "r²SCAN+rVV10": 8.33, "one-shot HSE06": 9.2}], "agreement": {"margin": 0.05, "all methods": {"on_each_member's_sign": {"agree": 2, "disagree": 0}, "on_each_pair's_order": {"agree": 1, "disagree": 0}}, "one-shot HSE06 against r²SCAN+rVV10": {"on_each_member's_sign": {"agree": 2, "disagree": 0}, "on_each_pair's_order": {"agree": 1, "disagree": 0}, "mean_difference": 0.775, "mean_absolute_difference_as_percent_of_the_mean_size": 9.7, "mean_absolute_difference_in_changes_between_members_as_percent_of_their_mean_size": 26.8}}}, {"quantity": "the mean surface stress, in N/m", "methods_and_checks": ["Single points, in VASP unless another code is named, on r²SCAN+rVV10 structures that the learned potential PET-MAD searched, at 0 K with static nuclei. One-shot HSE06 is HSE06's energy and levels on r²SCAN+rVV10's orbitals, without self-consistency. It hasn't been checked against measurements. A search with twice the effort, from another seed, found a lower form, by over 0.02 J/m², in 0 of 40 bare films that keep their phase. The largest gain was 0.00 J/m², or 0% of their mean surface energy. The records give the forms so found, but a film with no such start may have missed as much."], "members": [{"member": "TiO2", "r²SCAN+rVV10": -0.63}, {"member": "SnO2", "r²SCAN+rVV10": 1.84}]}]}